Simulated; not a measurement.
{"formula": "Ba2YAlSe5", "space_group": "P-1", "property": "point defect", "of": {"defect": "N on Se's site", "site": ["Se", "2i", 0.2117, 0.4076, 0.9252]}, "method": {"name": "DD-RSH-CAM supercell at one k-point, with the atoms held where r²SCAN+rVV10 left them after a search in PBEsol, and corrected for its size", "program": "VASP 6.6.1, with our DFT code for the band gap and the permittivities, and pydefect 0.10.1 for the correction", "known_error": "Four deep acceptors' levels were 0.4 to 1.2 eV deeper than measured."}, "notes": ["Charges from +1 to −1 were calculated, in a supercell of 54 atoms whose images lie 10.6 Å apart. There, at one mean-value k-point, away from Γ, VASP relaxed twelve defect structures with PBEsol, and then, with r²SCAN+rVV10, the best at each charge that the defect held. A relaxation stops, often at its first step in the second functional, once it is predicted to gain under 4 meV more in the first or 8 meV in the second, and that gain is counted. One that runs out of steps may have up to 50 meV left. The size correction (after Kumagai and Oba) uses a static permittivity of 11.5 to 12.5 by axis. Of three sites it is on the one that is lowest at a charge of −1, by 0.58 and 0.73 eV in PBEsol. Its other charges were started only there, and on another site its levels may differ. Of the five sites that Se has, only three were calculated.", "VASP then ran DD-RSH-CAM on four of the defect's structures and on the perfect cell, with the atoms held. Those are the states that were stable in r²SCAN or might become so, and the hybrid hasn't tested any other charge. The valence-band top is the perfect cell's highest level, moved by r²SCAN's step from its k-point to the true top, and the gap of 3.0 eV is DD-RSH-CAM's by our DFT code. DD-RSH-CAM's share of exact exchange falls from 100% at short range to 18% at long range, which is the inverse of the crystal's electronic permittivity, and is half way between at 0.4 Å.", "Only the nearest neighbours are listed, so longer bonds may be left out.", "The remaining notes are on the crystal's structure and ground state.", "The gap in r²SCAN+rVV10 is typically 20 to 30% too narrow, by our tests."], "structure": {"cell": {"a": 7.293, "b": 8.683, "c": 9.424, "alpha": 103.57, "beta": 102.9, "gamma": 107.46}, "sites": [["Ba", "2i", 0.1308, 0.4759, 0.2893], ["Ba", "2i", 0.1627, 0.991, 0.2951], ["Y", "2i", 0.4977, 0.2295, 0.998], ["Al", "2i", 0.3044, 0.3717, 0.6899], ["Se", "2i", 0.008, 0.7582, 0.5057], ["Se", "2i", 0.2037, 0.9108, 0.9453], ["Se", "2i", 0.2117, 0.4076, 0.9252], ["Se", "2i", 0.4815, 0.6499, 0.6876], ["Se", "2i", 0.488, 0.1866, 0.6852]], "relaxed_in": "r²SCAN+rVV10", "starting_structure": "a guess, made by putting other elements into another crystal's structure, and relaxing or resizing it with learned potentials"}, "values": {"host_band_gap_eV": 3.03, "stable_charges": [1, -1], "transition_levels": [{"charges": "+1/-1", "above_valence_band_eV": 1.27, "below_conduction_band_eV": 1.77}]}, "ground_state": {"method": "r²SCAN+rVV10", "program": "our DFT code", "energy_above_hull_meV_per_atom": 0, "magnetic_order": "none"}, "notes_on_the_results": {"notes": ["As the Fermi level rises through the gap, the defect's charge goes from +1 to −1. (+1/−1) lies 1.27 eV above the valence-band top and 1.77 eV below the conduction-band bottom. It takes more than one electron at once (negative U), and there the charge 0 lies 0.17 eV higher.", "Counting from the valence-band top, the study from r²SCAN+rVV10's energies, in HSE06's gap of 2.5 eV, has (+1/−1) at 0.70 eV. That puts (+1/−1) 1.83 eV below HSE06's conduction-band bottom.", "At a charge of −1, it has 1 Al at 1.85 Å and 2 Y at 2.24 Å, where Se had 1 Al at 2.44 Å, 2 Y at 3.00 to 3.03 Å and 1 Ba at 3.40 Å (of which 1 Ba is now 3.69 Å away), and lies 0.7 Å off the site. At a charge of +1, it has 1 Al at 1.91 Å, 1 Se at 1.97 Å and 2 Y at 2.43 to 2.46 Å, where Se had 1 Al at 2.44 Å, 2 Y at 3.00 to 3.03 Å and 1 Ba at 3.40 Å (of which 1 Ba is now 4.65 Å away), and lies 1.5 Å off the site."]}, "run_times": {"this_property": ["Our DFT code, r²SCAN DFPT permittivity and Born charges with their ground state (18 atoms, 36 k-points, further k-points of its own for the field's response): 41 s on 16 vCPUs (AMD EPYC).", "Our DFT code, RPA@r²SCAN dielectric matrix at one q-point with its ground state (18 atoms, 2 k-points, 2,190 empty bands, 100 eV screening cutoff): 52 s on 16 vCPUs (AMD EPYC).", "Our DFT code, DD-RSH-CAM single point (18 atoms, 24 k-points): 6.2 min on 32 vCPUs (Intel Xeon).", "Our DFT code, DD-RSH-CAM's screened stand-in single point with band energies (18 atoms, 24 k-points, bands at 1 k-point): 4.8 min on 32 vCPUs (Intel Xeon).", "Our DFT code, r²SCAN single point (18 atoms, 24 k-points): 19 s on 4 vCPUs (AMD EPYC).", "Our DFT code, r²SCAN single point (18 atoms, 80 k-points): 17 s on 16 vCPUs (AMD EPYC).", "Our DFT code, r²SCAN single point with band energies, 3 runs (18 atoms, 24 k-points): from 10 s (bands at 14 k-points) to 22 s (bands at 93 k-points) on 16 vCPUs (AMD EPYC), summing to 44 s.", "Our DFT code, HSE06 single point with band energies (18 atoms, 24 k-points, bands at 1 k-point): 3.9 min on 32 vCPUs (Intel Xeon).", "Our DFT code, r²SCAN single point with band energies (18 atoms, 36 k-points, bands at 4 k-points): 8 s on 16 vCPUs (AMD EPYC).", "Our DFT code, r²SCAN DFPT Γ-point phonons, permittivity and Born charges with their ground state (18 atoms, 36 k-points, further k-points of its own for the field's response): 94 s on 16 vCPUs (AMD EPYC).", "pydefect, finite-size charge corrections, 20 runs: 1 to 4 s each on 4 vCPUs (AMD EPYC), summing to 51 s.", "Its runs, timed or not, include those on the perfect crystal, and the semilocal search for the defect's structures."]}}